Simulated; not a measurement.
{"formula": "FeC2O4·2H2O", "space_group": "C2/c", "property": "band gap", "method": {"name": "HSE06, without phonons or spin–orbit coupling", "program": "dft", "known_error": "In our tests on 44 magnetic insulators of 3d metals, HSE06 missed the measured gap, mostly an edge of absorption, by 0.7 eV on average, and was usually too wide."}, "notes": ["Whether the gap is direct is judged in the zone of the magnetic cell, which is twice as large as the crystal's primitive cell and folds its bands.", "Excitations within a partly filled d shell can absorb light far below this gap.", "The remaining notes are on the crystal's structure and ground state.", "r²SCAN+U+rVV10 can choose the wrong magnetic order, or give one to a crystal that really has none."], "caution": "The crystal's structure or ground state is in some doubt; see the notes after the results.", "values": {"band_gap_eV": 2.82, "gap_type": "indirect, but nearly direct", "least_direct_gap_eV": 2.84, "sizes_of_the_largest_moments_within_atomic_spheres_μB": {"Fe": 3.51}}, "structure": {"cell": {"a": 11.026, "b": 5.555, "c": 9.374, "beta": 124.17}, "sites": [["Fe", "4e", 0, 0.0571, 0.25], ["H", "8f", 0.1729, 0.1575, 0.1445], ["H", "8f", 0.2731, -0.123, 0.8472], ["C", "8f", 0.051, 0.4418, 0.8499], ["O", "8f", 0.0878, 0.3568, 0.4232], ["O", "8f", 0.0882, 0.24, 0.9217], ["O", "8f", 0.1891, 0.0576, 0.2396]], "relaxed_in": "r²SCAN+U+rVV10 (U = 2.5 eV on Fe)", "starting_structure": "a measured one from the Crystallography Open Database"}, "ground_state": {"method": "r²SCAN+U+rVV10", "program": "dft", "energy_above_hull_meV_per_atom": 41, "band_gap_eV": 2.03, "magnetic_order": "antiferromagnetic"}, "notes_on_the_results": {"notes": ["The remaining notes are on the crystal's structure and ground state.", "Its volume ends 8% smaller and its cell's a ends 9% shorter than in the measured structure from which it began. The calculation leaves out thermal and zero-point expansion."]}, "run_times": {"this_property": ["HSE06 single point with band energies (52 atoms, 20 k-points, bands at 6 k-points, spin-polarised): 2.5 min on 16 vCPUs (AMD EPYC)."]}}